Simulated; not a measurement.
{"formula": "Ra2YCu2CoO7", "space_group": "Pmmm", "property": "a calculation that gave no result", "of": {"calculation": "the spins' linear response", "settings": {"transition": "Néel", "functional": "r2SCAN"}}, "method": {"name": "the spins' linear response, for the crystal as relaxed in r²SCAN+U (U = 3 eV on Cu and 2.3 eV on Co)", "program": "dft"}, "notes": ["The remaining notes are on the crystal's structure and ground state.", "Nearly all the compounds of Ra from which the hull is built are copies of like elements' compounds, so a missing competing phase is likelier than usual.", "In our tests on ten oxides and oxychlorides of divalent Cu, the gap in r²SCAN with a U missed measured ones by 0.4 eV on average, and was from 1.0 too narrow to 0.4 too wide.", "r²SCAN+U can choose the wrong magnetic order, or give one to a crystal that really has none.", "Where Cu is beyond divalent, the gap and the moments can be false: r²SCAN with a U gave both to LaCuO₃, whose films are paramagnetic metals (Wang et al., arXiv:2504.07369, 2025)."], "structure": {"cell": {"a": 3.891, "b": 3.886, "c": 12.06}, "sites": [["Ra", "2q", 0, 0, 0.3118], ["Y", "1a", 0, 0, 0], ["Cu", "2t", 0.5, 0.5, 0.1318], ["Co", "1h", 0.5, 0.5, 0.5], ["O", "1d", 0.5, 0, 0.5], ["O", "2r", 0, 0.5, 0.118], ["O", "2s", 0.5, 0, 0.1171], ["O", "2t", 0.5, 0.5, 0.3513]], "relaxed_in": "r²SCAN+U (U = 3 eV on Cu and 2.3 eV on Co)", "starting_structure": "a guess, made by putting other elements into another crystal's structure, with its cell estimated from like compounds, by learned potentials and a fit to DFT's volumes"}, "ground_state": {"method": "r²SCAN+U", "program": "dft", "energy_above_hull_meV_per_atom": 41, "magnetic_order": "antiferromagnetic"}, "notes_on_the_results": {"notes": ["The calculation in r²SCAN gave no ordering temperature. The response leaves out the U with which the crystal was relaxed. The response couldn't be completed, as happens where a moment dies on the finer mesh or the state is unstable, so there are no values."]}, "run_times": {"this_calculation": ["r²SCAN single point (26 atoms, 48 k-points, spin-polarised, light settings): 51 s on 16 vCPUs (Intel Xeon).", "r²SCAN single point with exchange couplings, stopped by an error (26 atoms, 243 k-points, spin-polarised): 17 min on 32 vCPUs (Intel Xeon).", "Together these used 9.5 vCPU-hours."]}}